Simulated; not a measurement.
{"formula": "Zn2InPN4", "space_group": "Pmn2_1", "property": "second-order optical susceptibility", "method": {"name": "r²SCAN perturbation theory to third order, for the electrons at low frequency with the ions held", "program": "The DFT code, with our own scripts for the figures over directions", "known_error": "In our tests on 17 crystals with gaps over 1.5 eV in r²SCAN, a main entry was typically 15% from the one measured with infrared light and at worst 3 times it, in NaNO₂, and small entries were far rougher."}, "notes": ["The response has local fields but no excitons, and keeps r²SCAN's own gap, which is about 1.9 eV on its k-mesh, though a mesh can miss the band edges.", "d is half of χ⁽²⁾, in Voigt's notation with x, y and z along a, b and c. Symmetry, and Kleinman's at low frequency, gives the entries that aren't listed, and all change sign in the inverted crystal.", "A powder's d is Kurtz and Perry's root mean square over orientations, which ignores phase matching. The largest d is a size, without its sign.", "The remaining notes are on the crystal's structure and ground state.", "The gap in r²SCAN is typically 20 to 30% too narrow, by our tests."], "structure": {"cell": {"a": 6.389, "b": 5.513, "c": 5.226}, "sites": [["Zn", "4b", 0.2477, 0.1694, 0], ["In", "2a", 0, 0.3476, 0.4986], ["P", "2a", 0, 0.6806, 0.0015], ["N", "2a", 0, 0.3912, 0.9101], ["N", "2a", 0, 0.6958, 0.3169], ["N", "4b", 0.2095, 0.8222, 0.8866]], "relaxed_in": "r²SCAN", "starting_structure": "a calculated one from the Alexandria database"}, "values": {"powder_d_pm_per_V": 3.9, "largest_d_with_pump_and_harmonic_polarised_alike_pm_per_V": 7.86, "light_polarised_for_that_d": "along c", "d_pm_per_V": {"d33": 7.86, "d31": -4.43, "d32": -1.2}, "refractive_indices_for_light_polarised": {"along a": 2.355, "along b": 2.281, "along c": 2.347}, "miller_ratio_pm_per_V": 0.045}, "ground_state": {"method": "r²SCAN", "program": "dft", "energy_above_hull_meV_per_atom": 0, "magnetic_order": "none"}, "notes_on_the_results": {"notes": ["Miller's ratio is the powder's d over the cube of the mean linear susceptibility. The run bounds its own numerical error at 0.02 pm/V in an entry of d."]}, "run_times": {"this_property": ["r²SCAN DFPT Raman tensors and χ⁽²⁾ with their ground state (16 atoms, 80 k-points, 294-point k-mesh for the density and further k-points of its own for the field's response): 2.8 min on 16 vCPUs (AMD EPYC)."]}}